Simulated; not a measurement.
{"formula": "Ca3NpPu2N6", "space_group": "C2/m", "property": "Bader charges", "method": {"name": "r²SCAN, with Bader's analysis of the density", "program": "our DFT code", "known_error": "In our tests on over 100 crystals, our DFT code's and VASP's mean charges of an element differed by 0.01 e in the median, and by about 0.3 e at most, in perchlorates, where our DFT code's match a calculation with all the electrons."}, "notes": ["A Bader charge is not an oxidation state: in a salt it's usually smaller, and in an alloy it also counts how the atoms share the space.", "Our own script averages the atoms' charges, and gives any maximum of the density on a bond between two like atoms of a non-metal or metalloid to those atoms.", "Electrons between the atoms, as in an electride, count as an atom's unless the density has a maximum there.", "The values leave out spin–orbit coupling.", "The remaining notes are on the crystal's structure and ground state.", "A partly filled 5f shell has several states in r²SCAN, and a calculation can end in one that is up to 0.1 eV per atom above the lowest, with another gap and another ranking of the magnetic orders. In our tests, r²SCAN's volumes for metals with moments on uranium, plutonium or americium ran from 6% too small to 15% too large.", "The ground state's moments on neptunium and plutonium are the spins alone, without the orbital moments that spin–orbit coupling brings. The real moments on neptunium and plutonium, and their order, may be quite different, and in many such metals they vanish.", "DFT can miss strong correlation in the 5f bands of neptunium and plutonium, so the real states at the Fermi level may be quite different.", "r²SCAN can give a metal moments that are too large, or that the real one lacks, and can choose the wrong order."], "caution": "The crystal's structure or ground state is in some doubt; see the notes after the results.", "values": {"mean_charges_e": {"Ca": 1.45, "Np": 2.12, "Pu": 1.92, "N": -1.72}, "mean_basin_volumes_Å3": {"Ca": 12.4, "Np": 16.4, "Pu": 17.3, "N": 15.5}}, "structure": {"cell": {"a": 6.064, "b": 10.538, "c": 6.008, "beta": 108.94}, "sites": [["Ca", "2a", 0, 0, 0], ["Ca", "4g", 0, 0.333, 0], ["Np", "2d", 0, 0.5, 0.5], ["Pu", "4h", 0, 0.1669, 0.5], ["N", "4i", 0.2593, 0, 0.7173], ["N", "8j", 0.2387, 0.3359, 0.7196]], "relaxed_in": "r²SCAN", "starting_structure": "a calculated one from the Alexandria database"}, "ground_state": {"method": "r²SCAN", "program": "our DFT code", "energy_above_hull_meV_per_atom": 0, "magnetic_order": "ferromagnetic", "kind_of_order_is_decided_in_this_method": false}, "notes_on_the_results": {"notes": ["The remaining notes are on the crystal's structure and ground state.", "The magnetic order is undecided, since the states that were compared may fill their orbitals differently.", "The ground state's bands, in r²SCAN, touch or overlap only slightly, and that functional can close a real gap.", "Spin–orbit coupling takes the ground state's density of states at the Fermi level from 0.10 to 0.50 per eV per atom."]}, "run_times": {"this_property": ["Our DFT code, r²SCAN single point with Bader charges (12 atoms, 8×8×8 k-mesh, spin-polarised): 93 s on 16 vCPUs (AMD EPYC)."]}}